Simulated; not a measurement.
{"formula": "Ni31Si12", "space_group": "P321", "property": "relaxed structure and ground state", "method": {"name": "vdW-DF-cx", "program": "VASP 6.6.1", "in_general": "The crystal is relaxed with density functional theory in VASP, a plane-wave PAW code, using vdW-DF-cx, a nonlocal van der Waals functional, with spin. DFT starts from a learned potential's guess (PET-MAD or PET-OMat) where that lies near the starting structure, and from the starting structure too where the guess goes far. A few collinear magnetic orders are tried wherever a moment survives, and the relaxation keeps the starting symmetry unless such an order lowers it. All this is at 0 K, for perfectly ordered crystals, without zero-point energy, spin–orbit coupling or a Hubbard U. VASP gives the energies, forces and stresses, and our own optimiser moves the atoms and the cell, with the stress corrected for the finite cutoff."}, "structure": {"cell": {"a": 6.615, "c": 12.166}, "sites": [["Ni", "1a", 0, 0, 0], ["Ni", "2c", 0, 0, 0.4027], ["Ni", "2d", "1/3", "2/3", 0.0668], ["Ni", "2d", "1/3", "2/3", 0.5721], ["Ni", "6g", 0.0339, 0.358, 0.1951], ["Ni", "6g", 0.0372, 0.7024, 0.6975], ["Ni", "6g", 0.0593, 0.6923, 0.9032], ["Ni", "6g", 0.0757, 0.409, 0.4042], ["Si", "2c", 0, 0, 0.2067], ["Si", "2d", "1/3", "2/3", 0.2745], ["Si", "2d", "1/3", "2/3", 0.776], ["Si", "3e", 0.3511, 0, 0], ["Si", "3f", 0.6815, 0, 0.5]], "relaxed_in": "vdW-DF-cx", "starting_structure": "a measured one from the Crystallography Open Database", "before_relaxation": {"space_group": "P321", "cell": {"a": 6.671, "c": 12.288}, "sites": [["Ni", "1a", 0, 0, 0], ["Ni", "2c", 0, 0, 0.4049], ["Ni", "2d", "1/3", "2/3", 0.0667], ["Ni", "2d", "1/3", "2/3", 0.5717], ["Ni", "6g", 0.034, 0.358, 0.1935], ["Ni", "6g", 0.038, 0.702, 0.6983], ["Ni", "6g", 0.064, 0.691, 0.9046], ["Ni", "6g", 0.079, 0.413, 0.4036], ["Si", "2c", 0, 0, 0.213], ["Si", "2d", "1/3", "2/3", 0.274], ["Si", "2d", "1/3", "2/3", 0.775], ["Si", "3e", 0.349, 0, 0], ["Si", "3f", 0.682, 0, 0.5]]}}, "values": {"volume_Å3_per_atom": 10.72, "density_g_per_cm3": 7.77, "formation_energy_eV_per_atom": -0.516, "band_gap_eV": 0.0, "magnetic_order": "none"}, "measured": ["Measured at an unlisted temperature: a = 6.671 Å and c = 12.288 Å (Frank and Schubert, Acta Crystallographica B 27, 916, 1971; COD 2106046). The relaxed volume is 2.6% smaller. In the measured cell, the relaxed fractional coordinates put every atom within 0.08 Å of its measured place."], "notes_on_the_results": {"notes": ["Relaxed Ni₃₁Si₁₂: space group P321, 43 atoms in the primitive cell, 10.72 Å³ per atom, 7.77 g/cm³", "Neighbours: Ni1 has 5 Si (3 at 2.32 and 2 at 2.51 Å) and 6 Ni at 2.55 Å. Ni2 has 7 Ni (1 at 2.37, 3 at 2.43 and 3 at 2.49 Å) and 4 Si (1 at 2.38 and 3 at 2.42 Å). Ni3 has 4 Si (3 at 2.30 and 1 at 2.53 Å) and 9 Ni (3 at 2.52, 3 at 2.55 and 3 at 2.75 Å). Ni4 has 4 Si (3 at 2.42 and 1 at 2.48 Å) and 9 Ni (3 at 2.51, 3 at 2.59 and 3 at 2.66 Å). Ni5 has 4 Si (1 at 2.23, 1 at 2.27 and 2 at 2.38 Å) and 8 Ni at 2.44 to 2.67 Å [anticuboctahedron]. Ni6 has 4 Si at 2.29 to 2.47 Å and 9 Ni at 2.43 to 2.76 Å. Ni7 has 5 Si at 2.31 to 2.84 Å and 8 Ni at 2.44 to 2.75 Å. Ni8 has 3 Si (1 at 2.29, 1 at 2.32 and 1 at 2.40 Å) and 8 Ni at 2.49 to 2.76 Å. Si1 has 11 Ni at 2.27 to 2.62 Å. Si2 has 10 Ni at 2.23 to 2.53 Å. Si3 and Si5 have 10 Ni at 2.29 to 2.48 Å. Si4 has 11 Ni (9 at 2.30 to 2.40 and 2 at 2.84 Å). The shortest Si–Si distance is 3.42 Å.", "Formation energy: −0.516 eV per atom, from ferromagnetic fcc Ni (space group Fm-3m) and Si (space group Fd-3m).", "Magnetism: no moments. No lower state came from starting with parallel spins.", "Band gap (vdW-DF-cx): none, so it is a metal. The density of states at the Fermi level, averaged over about 0.1 eV, is 0.60 per eV per atom."]}, "run_times": {"this_calculation": ["The learned potential PET-OMat, first guess at the structure, which DFT may not use (43 atoms): 7 s on 4 vCPUs (AMD EPYC).", "VASP, vdW-DF-cx single point, 4 runs (43 atoms): from 7.6 min (75 k-points, light settings) to 14 min (144 k-points) on 32 vCPUs, summing to 41 min.", "The learned potential PET-OMat, finite-difference Hessian to precondition DFT's relaxation (43 atoms): 14 s on 4 vCPUs (AMD EPYC).", "VASP, vdW-DF-cx relaxation (43 atoms, 75 k-points, 4 steps): 30 min on 32 vCPUs (Intel Xeon).", "VASP, vdW-DF-cx single point with band energies (43 atoms, 144 k-points, bands at 38 k-points): 39 min on 32 vCPUs (AMD EPYC).", "Together these used 59 vCPU-hours."]}}